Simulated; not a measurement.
{"formula": "Bi3Al5O12", "space_group": "Ia-3d", "property": "point defect", "of": {"defect": "Mg on Al's site", "site": ["Al", "16a", 0, 0, 0]}, "method": {"name": "HSE06 supercell at one k-point, with the atoms held where r²SCAN left them after a search in PBEsol, and corrected for its size", "program": "VASP 6.6.1, with our DFT code for the band gap and the permittivities, and pydefect 0.10.1 for the correction"}, "notes": ["Only the nearest neighbours are listed, so longer bonds may be left out.", "In such a compound of Bi, HSE06's gap may be too wide as well as too narrow, and the levels' depths err with it.", "The remaining notes are on the crystal's structure and ground state.", "With spin–orbit coupling a gap in r²SCAN is usually too narrow, so it needn't be nearer the real one than the gap without."], "caution": "Some of these results are doubtful; see the notes after them.", "values": {"host_band_gap_eV": 4.36, "stable_charges": [0, -1], "further_charges_may_be_stable": true, "transition_levels": [{"charges": "0/-1", "above_valence_band_eV": null, "below_conduction_band_eV": null}]}, "structure": {"cell": {"a": 12.269}, "sites": [["Bi", "24c", 0.125, 0, 0.25], ["Al", "16a", 0, 0, 0], ["Al", "24d", 0.375, 0, 0.25], ["O", "96h", 0.0343, 0.0464, 0.6468]], "relaxed_in": "r²SCAN", "starting_structure": "a calculated one from the Alexandria database"}, "ground_state": {"method": "r²SCAN", "program": "our DFT code", "energy_above_hull_meV_per_atom": 59, "magnetic_order": "none"}, "notes_on_the_results": {"notes": ["Charges from +1 to −1 were calculated, in a supercell of 80 atoms whose images lie 10.6 Å apart. There, at one mean-value k-point, away from Γ, VASP relaxed ten defect structures with PBEsol, and then, with r²SCAN, the best at each charge that the defect held. A relaxation stops, often at its first step in the second functional, once it is predicted to gain under 4 meV more in the first or 8 meV in the second, and that gain is counted. One that runs out of steps may have up to 50 meV left. The size correction (after Kumagai and Oba) uses a static permittivity of 35. Of two sites it is on the one that is lowest at a charge of −1, by 0.14 eV in PBEsol. Its other charges were started only there, and on another site its levels may differ.", "VASP then ran HSE06 on two of the defect's structures and on the perfect cell, with the atoms held. Those are the states that were stable in r²SCAN or might become so, and the hybrid hasn't tested any other charge. The valence-band top is the perfect cell's highest level, moved by r²SCAN's step from its k-point to the true top, and the gap of 4.4 eV is HSE06's by our DFT code. These values leave out spin–orbit coupling, which narrows the ground state's gap by 0.53 eV.", "As the Fermi level rises through the gap, the defect's charge goes from 0 to −1. (0/−1) isn't settled: at a charge of 0, the search for a trapped hole found only one that has at most a quarter of its orbital on any one atom, and whose depth this method can't give. Such a carrier can still be a small polaron that one atom shares with its neighbours. By r²SCAN or r²SCAN+rVV10, with the self-interaction taken out, most that we examined had over two thirds of their orbital on seven atoms. It isn't known whether the defect can turn positive.", "Counting from the valence-band top, the study from r²SCAN's energies, in the same gap, has (0/−1) not settled.", "At a charge of −1, it has 6 O at 2.07 Å, where Al had 6 O at 1.93 Å.", "In HSE06 some of the charge is in a band at a charge of 0, so that state is left out.", "These further numbers aren't settled. A state at a charge of 0 isn't counted, since some of the charge is in a band. If it is counted, then by HSE06's own states, at 0 and −1, (0/−1) lies 0.12 eV above the valence-band top. The energy of a hole in a wide orbital depends on the cell. At its one k-point, the perfect crystal's highest filled level lies 0.12 eV below the valence-band top, and the hole gains up to 0.14 eV by exchange with itself.", "The remaining notes are on the crystal's structure and ground state.", "The ground state's band edges weren't searched for again with spin–orbit coupling, so its gap with that may be too wide.", "Without spin–orbit coupling, a wide gap in r²SCAN of an oxide of Bi is typically within about 10% of the measured edge of absorption."], "on_the_method": {"known_error": "Only two deep acceptors' levels were checked, which were 0.06 and 0.13 eV deeper than measured."}}, "run_times": {"this_property": ["Our DFT code, r²SCAN single point (80 atoms, 3×3×3 k-mesh): 10 s on 16 vCPUs (AMD EPYC).", "Our DFT code, HSE06 single point (80 atoms, 2×2×2 k-mesh): 2.2 min on 32 vCPUs (AMD EPYC).", "Our DFT code, r²SCAN single point with band energies (80 atoms, 3×3×3 k-mesh, bands at 4 k-points): 12 s on 16 vCPUs (AMD EPYC).", "Our DFT code, r²SCAN DFPT Γ-point phonons, permittivity and Born charges with their ground state (80 atoms, 3×3×3 k-mesh, further k-points of its own for the field's response): 4.6 min on 16 vCPUs (AMD EPYC).", "pydefect, finite-size charge corrections, 14 runs: 2 to 4 s each on 4 vCPUs, summing to 36 s.", "Its runs, timed or not, include those on the perfect crystal, and the semilocal search for the defect's structures."]}}